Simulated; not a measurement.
{"formula": "Ba6Bi2AsP", "space_group": "P2_1/c", "property": "band gap under pressure", "method": {"name": "r²SCAN+rVV10, from cells of slightly less and more volume with the shape and atoms relaxed, at 0 K", "program": "dft", "known_error": "In our tests of r²SCAN on nine mostly stiff crystals without moments, the gap's dE/d ln V was on average 1.0 eV from the measured one and its dE/dP 7 meV per GPa, though a soft crystal's error per GPa can be many times that."}, "notes": ["The slopes leave out spin–orbit coupling, which can change them."], "caution": "Some of these results are doubtful; see the notes after them.", "structure": {"cell": {"a": 8.282, "b": 8.9, "c": 14.516, "beta": 124.81}, "sites": [["Ba", "4e", 0.1312, 0.1903, 0.4405], ["Ba", "4e", 0.2542, 0.6947, 0.4398], ["Ba", "4e", 0.3713, 0.052, 0.2525], ["Bi", "4e", 0.2246, 0.0753, 0.75], ["As", "2a", 0, 0, 0], ["P", "2d", 0.5, 0, 0.5]], "relaxed_in": "r²SCAN+rVV10", "starting_structure": "a calculated one from the Alexandria database"}, "values": {"gap_slope_with_pressure_meV_per_GPa": 13.3, "gap_slope_with_log_volume_eV": -0.37, "least_direct_gap_slope_with_log_volume_eV": -0.37, "hydrostatic_bulk_modulus_GPa": 27.5}, "ground_state": {"method": "r²SCAN+rVV10", "program": "dft", "energy_above_hull_meV_per_atom": 13, "band_gap_eV": 0.95, "band_gap_with_spin_orbit_eV": 0.86, "magnetic_order": "none"}, "notes_on_the_results": {"notes": ["With 2% less and more volume (steps of 0.02 in ln V), and the shape and atoms relaxed, the pressure changes by +0.57 and −0.53 GPa, which is a bulk modulus of 27.5 GPa. Each 1% of volume changes a by 0.44%, b by 0.19% and c by 0.39%, and the angles too.", "The r²SCAN+rVV10 gap changes by +6 meV when squeezed and by −9 meV when stretched, so dE/d ln V is −0.37 eV and dE/dP is 13.3 meV per GPa.", "The gap stays direct, so the least direct gap has nearly the same slope.", "A slope of under 1 eV in the volume is within the method's error, so even its sign is unsure.", "The remaining notes are on the crystal's structure and ground state.", "Spin–orbit coupling narrows the gap in r²SCAN+rVV10 little, if at all. In our tests on such compounds of Pb, Bi or Po, that gap was typically 20 to 30% narrower than HSE06's, which may itself be too wide."]}, "run_times": {"this_property": ["r²SCAN+rVV10 relaxation in a fixed cell, 9 runs (20 atoms, 54 k-points): from 16 s (1 step) to 49 s (4 steps) on 16 vCPUs (AMD EPYC), summing to 4.8 min.", "r²SCAN+rVV10 single point with band energies, 3 runs (20 atoms, 36 k-points, bands at 21 k-points): 17 to 20 s each on 16 vCPUs (AMD EPYC), summing to 56 s.", "Together these used 91 vCPU-minutes."]}}